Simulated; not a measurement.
{"reaction": "ZnMe(OtBu) → ZnMe + OtBu", "what": "Loss of OtBu from (tert-butoxo)(methyl)zinc as a radical, in the gas", "ligands": {"Me": "methyl", "OtBu": "tert-butoxo"}, "about": "Each species is calculated as one uncharged molecule in vacuum, in its lowest form found, whatever its form in a real solid, liquid or vapour. Molecules are chosen to fill series, and some have never been made.", "series": ["Loss of OtBu from MMe(OtBu) as a radical, in the gas", "Loss of X from ZnMeX as a radical, in the gas", "Loss of OtBu from Zn(OtBu)Z as a radical, in the gas"], "method": {"program": "The DFT code, in Gaussian basis sets, with all electrons and scalar relativity (X2C).", "structures": "Shapes, conformers and spins were searched with the learned potential OrbMol-v2. The lowest few of each spin were then relaxed in PBE0-D3(BJ), which also gave the harmonic vibrations. That used x2c-TZVPPall on C and H, and the energies' basis on other atoms.", "energies": "Single points on those structures, each with a search for lower electronic states, in x2c-TZVPPall (quadruple zeta from K on) with added diffuse functions, and with no counterpoise correction. Open shells are unrestricted, and so is a singlet where that lowers it. Each species has the spin that is lowest in ωB97M-V, which is the main method. ωB97M(2) is a double hybrid.", "CCSD(T)": "On restricted Hartree–Fock orbitals, in x2c-TZVPPall, plus MP2's change on going to x2c-QZVPPall with added diffuse functions. Hf to Hg instead have cc-pwCVTZ-PP and cc-pwCVQZ-PP, with core potentials. The valence is correlated, with any shells just under it, and the rest is frozen. It isn't extrapolated to a complete basis.", "thermal_terms": "An ideal gas at 1 bar, of rigid rotors with PBE0-D3(BJ)'s unscaled harmonic vibrations. The entropy of modes under about 100 cm⁻¹ is damped by Grimme's formula. Only one conformer counts, so entropies and free energies of floppy molecules are rough. All the methods share these terms, and the spin–orbit shift.", "charges_and_bond_orders": "Intrinsic charges and spin populations come from the DFT code's own form of intrinsic atomic orbitals, and bond orders are Wiberg–Mayer indices in similar orbitals.", "spin_orbit_coupling": "Only degenerate radicals' first-order lowering is counted, from their PBE0 orbitals, or for a free atom from the DFT code's built-in PBE atom."}, "check_against_measurements": "This reaction counts as unchecked, as the check had too few cases like it. On 36 measured main-group bond enthalpies (nearly all to H, halogens or alkyls, and none of them to Ga or In), ωB97M-V is off by a mean of 10 kJ/mol (3.1%), and passes the marks that were set beforehand.", "check_of_the_search": "Of 139 random reactions that were searched again, with 2.5 times the effort and other random starts, 0 of 263 species and 2 of 32 saddles came out over 4 kJ/mol lower. The largest fall in a barrier was 41 kJ/mol (13%). The reaction enthalpies moved by a mean of 0.1 kJ/mol (0.04%). That leaves out 1 whose repeat hadn't ended.", "doubts": ["Some of these results are doubtful; see the notes after them."], "products_less_reactants": {"enthalpy_at_298_K_kJ_per_mol": {"ωB97M-V": 370.8, "PBE0-D3(BJ)": 353.0, "r²SCAN-D4": 355.7, "ωB97M(2)": 383.5, "CCSD(T)": 396.5}, "agreement": "The 5 values agree on its sign. They span 44 kJ/mol, or 12% of ωB97M-V's.", "its_parts_kJ_per_mol": {"ωB97M-V electronic energy": 381.6, "spin–orbit shift": -0.8, "PBE0-D3(BJ) zero-point energy": -11.0, "heating to 298 K": 0.9}, "PBE0-D3(BJ)_entropy_at_298_K_J_per_mol_K": 153, "ωB97M-V_Gibbs_energy_at_1_bar_kJ_per_mol": {"298 K": 325, "500 K": 291, "700 K": 257}, "D3(BJ)_dispersion's_part_of_PBE0's_value_kJ_per_mol": 8.4}, "the_broken_bond_in_PBE0-D3(BJ)": {"ligand": "OtBu", "distances_Å": {"Zn–O": 1.769}, "bond_order": 0.41, "relaxed_force_constant_N_per_m": 334, "ligand's_intrinsic_charge_e": -0.75, "ligand's_Bader_charge_e": -0.64, "electronic_energy_to_part_the_unrelaxed_fragments_kJ_per_mol": 373, "their_relaxation_afterwards_kJ_per_mol": {"the rest": -5, "the ligand": -5}}, "ceilings_on_the_rate": {"method": "A rough ceiling, as no path was searched: the equilibrium constant, times the rate at which the two products would rejoin if every collision of hard spheres 5 Å across did so, and at most kT/h. A barrier to rejoining, a change of spin or the need to line up makes the real rate lower, perhaps by powers of ten. It's the forward rate alone, in the high-pressure limit, so a small molecule at a reactor's pressure can be far slower, and a surface far faster. The rates aren't checked against measurements, and an error of 10 kJ/mol changes one 8-fold at 300 °C. The methods share their entropies, whose error can be tenfold too, and isn't in the spread.", "200 °C": {"log10_of_the_rate_per_s": {"ωB97M-V": -22.8, "PBE0-D3(BJ)": -20.9, "r²SCAN-D4": -21.2, "ωB97M(2)": -24.3, "CCSD(T)": -25.7}, "spread_across_methods_in_powers_of_ten": 4.8, "in_ωB97M-V": {"set_by": "the products' parting", "ΔH_kJ_per_mol": 370, "log10_of_the_prefactor_of_exp(−ΔH/RT)_per_s": 18.0}}, "300 °C": {"log10_of_the_rate_per_s": {"ωB97M-V": -15.7, "PBE0-D3(BJ)": -14.0, "r²SCAN-D4": -14.3, "ωB97M(2)": -16.8, "CCSD(T)": -18.0}, "spread_across_methods_in_powers_of_ten": 4.0, "in_ωB97M-V": {"set_by": "the products' parting", "ΔH_kJ_per_mol": 369, "log10_of_the_prefactor_of_exp(−ΔH/RT)_per_s": 17.9}}, "400 °C": {"log10_of_the_rate_per_s": {"ωB97M-V": -10.6, "PBE0-D3(BJ)": -9.2, "r²SCAN-D4": -9.4, "ωB97M(2)": -11.6, "CCSD(T)": -12.6}, "spread_across_methods_in_powers_of_ten": 3.4, "in_ωB97M-V": {"set_by": "the products' parting", "ΔH_kJ_per_mol": 367, "log10_of_the_prefactor_of_exp(−ΔH/RT)_per_s": 17.9}}}, "species": [{"species": "ZnMe(OtBu)", "name": "(tert-butoxo)(methyl)zinc", "formula": "C5H12OZn", "spin": "singlet", "starts_relaxed": {"by the learned potential": 32, "by DFT, until clearly higher": 2}, "in_PBE0-D3(BJ)": {"bonds_to_the_centre": [{"ligand": "Me", "count": 1, "distances_Å": {"Zn–C": 1.905}, "bond_order": 0.67, "relaxed_force_constant_N_per_m": 244, "ligand's_intrinsic_charge_e": -0.52}, {"ligand": "OtBu", "count": 1, "distances_Å": {"Zn–O": 1.769}, "bond_order": 0.41, "relaxed_force_constant_N_per_m": 334, "ligand's_intrinsic_charge_e": -0.75}], "angles_degrees": {"C–Zn–O": [175]}, "centre's_charge_e": {"intrinsic": 1.27, "Bader": 0.99}, "dipole_moment_D": 1.27, "highest_filled_level_eV": -7.14, "orbital_gap_eV": 6.64, "zero_point_energy_kJ_per_mol": 421.8, "entropy_at_298_K_J_per_mol_K": 423, "strongest_harmonic_infrared_bands_[cm⁻¹,km/mol]": [[718, 60], [1016, 130], [1232, 148], [3103, 83], [3132, 66]], "atoms_Å": "Zn 0.000 0.000 0.000; C 0.531 -0.108 -1.827; H 0.807 -1.132 -2.085; H -0.285 0.200 -2.483; H 1.389 0.538 -2.020; C -2.720 0.612 1.756; C -1.337 0.815 2.366; C -1.353 0.407 3.834; C -0.921 2.277 2.237; O -0.396 -0.014 1.724; H -2.721 0.913 0.703; H -3.001 -0.441 1.812; H -3.481 1.203 2.270; H -1.632 -0.643 3.925; H -2.062 1.009 4.407; H -0.359 0.534 4.265; H 0.084 2.416 2.639; H -1.604 2.941 2.773; H -0.917 2.582 1.186"}}, {"species": "ZnMe", "name": "methylzinc", "formula": "CH3Zn", "spin": "doublet", "⟨S²⟩_in_ωB97M-V": 0.756, "starts_relaxed": {"by the learned potential": 16, "by DFT, until clearly higher": 3}, "in_PBE0-D3(BJ)": {"bonds_to_the_centre": [{"ligand": "Me", "count": 1, "distances_Å": {"Zn–C": 2.005}, "bond_order": 0.64, "relaxed_force_constant_N_per_m": 138, "ligand's_intrinsic_charge_e": -0.57}], "centre's_charge_e": {"intrinsic": 0.57, "Bader": 0.32}, "centre's_intrinsic_spin_population": 0.57, "dipole_moment_D": 0.25, "highest_filled_level_eV": -5.12, "orbital_gap_eV": 2.98, "zero_point_energy_kJ_per_mol": 89.6, "entropy_at_298_K_J_per_mol_K": 254, "strongest_harmonic_infrared_bands_[cm⁻¹,km/mol]": [[452, 9], [1099, 5], [1432, 8], [3048, 14], [3156, 14]], "atoms_Å": "Zn 0.000 0.000 0.000; C -0.576 1.167 -1.526; H -1.552 1.592 -1.293; H -0.636 0.559 -2.429; H 0.159 1.962 -1.656"}}, {"species": "OtBu", "name": "tert-butoxyl radical", "formula": "C4H9O", "smiles": "CC(C)(C)[O]", "spin": "doublet", "⟨S²⟩_in_ωB97M-V": 0.754}], "notes_on_the_results": {"doubts": ["ωB97M-V's reaction energy is 26 kJ/mol below CCSD(T)'s 407 (both electronic), so the main value is unsure."]}, "run_times": ["search over shapes, conformers and spins, with the learned potential OrbMol-v2, 3 runs (5 to 19 atoms): 17 to 48 s each on 4 vCPUs (AMD EPYC, Intel Xeon).", "PBE0-D3(BJ) relaxations and vibrations, in the DFT code (19 atoms): 240 s on 8 vCPUs (AMD EPYC).", "single points in four functionals, with PBE0's charges and bond orders, in the DFT code (19 atoms): 86 s on 8 vCPUs (AMD EPYC).", "PBE0-D3(BJ) relaxations and vibrations, in the DFT code, 2 runs (5 to 14 atoms): 45 to 50 s each on 4 vCPUs (AMD EPYC).", "single points in four functionals, with PBE0's charges and bond orders, in the DFT code, 2 runs (5 to 14 atoms): 32 to 85 s each on 4 vCPUs (AMD EPYC).", "CCSD(T) in a triple-zeta basis, and MP2 in a quadruple-zeta one, in the DFT code, 2 runs (14 to 19 atoms): 158 to 378 s each on 16 vCPUs (AMD EPYC).", "CCSD(T) in a triple-zeta basis, and MP2 in a quadruple-zeta one, in the DFT code (5 atoms): 20 s on 4 vCPUs (AMD EPYC).", "PBE0-D3(BJ) single points of the two unrelaxed fragments, in the DFT code (14 atoms): 12 s on 4 vCPUs (AMD EPYC)."]}